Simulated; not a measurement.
{"formula": "Cs3PaF8", "space_group": "I4/mmm", "property": "effective masses", "method": {"name": "r²SCAN without spin–orbit coupling or phonons, as the bare bands' conductivity masses, averaged over each edge's carriers at 300 K", "program": "The DFT code and BoltzTraP2 26.3.1"}, "notes": ["A carrier's mass is the harmonic mean over directions.", "The distance to the next band is the least at one k-point, among the states within 0.1 eV of the edge.", "A density-of-states mass gives the effective density of states at 300 K, and can lie under the conductivity mass where a band isn't parabolic.", "Values are capped at 50 mₑ. A heavier mass is only rough, and the interpolation's noise can make it far too light.", "In reality an actinide's 5f bands are much changed by spin–orbit coupling and by correlation, which are left out, so the figures for any edge that is made of them are only a rough guide.", "Coordinates of k are in the reciprocal axes of the conventional cell.", "The remaining notes are on the crystal's structure and ground state.", "Few compounds of Pa have been made, so a missing competing phase is likelier than usual.", "Where empty 5f levels set the gap, that in r²SCAN can be far narrower than a hybrid functional's, and we haven't tested it against measurement.", "With spin–orbit coupling a gap in r²SCAN is usually too narrow, so it needn't be nearer the real one than the gap without."], "caution": "Some of these results are doubtful; see the notes after them.", "values": {"electron_mass_mₑ": "over 50", "electron_masses_by_direction_mₑ": {"in the ab plane": "over 50", "along c": "over 50"}, "electron_density_of_states_mass_mₑ": "over 50", "conduction_bottom_at": "Γ", "distance_to_the_next_conduction_band_eV": 0.0, "hole_mass_mₑ": 36, "hole_masses_by_direction_mₑ": {"in the ab plane": 26, "along c": "over 50"}, "hole_density_of_states_mass_mₑ": 28, "effective_density_of_valence_states_at_300_K_per_cm3": 3.8e+21, "valence_top_at": "zone-boundary point k = (0.5, 0.5, 0)", "distance_to_the_next_valence_band_eV": 0.0}, "structure": {"cell": {"a": 6.481, "c": 12.723}, "sites": [["Cs", "2a", 0, 0, 0], ["Cs", "4d", 0, 0.5, 0.25], ["Pa", "2b", 0, 0, 0.5], ["F", "16m", 0.1975, 0.1975, 0.3993]], "relaxed_in": "r²SCAN", "starting_structure": "a calculated one from the Alexandria database"}, "ground_state": {"method": "r²SCAN", "program": "dft", "energy_above_hull_meV_per_atom": 0, "magnetic_order": "none"}, "notes_on_the_results": {"notes": ["The conduction band comes within 0.02 eV of its bottom at a point near k = (0.5, 0, 0) too.", "Electrons, whose edge lies at Γ: 320 mₑ in the ab plane and 570 along c, with a harmonic mean of 380. Their band comes within 0.02 eV of that edge at a point near k = (0.5, 0, 0), where the gap counts as direct. Their density-of-states mass, with all bands and valleys, is 70 mₑ. At the edge's own wavevector, the next band lies 0.03 eV higher. Among the states within 0.1 eV of the edge, that vertical distance falls to zero.", "The valence band comes within 0.02 eV of its top at a point near k = (0.5, 0, 0) too.", "Holes, whose edge lies at the zone-boundary point k = (0.5, 0.5, 0): 26.1 mₑ in the ab plane and 170 along c, with a harmonic mean of 36.4. Their band comes within 0.02 eV of that edge at a point near k = (0.5, 0, 0), where the gap counts as direct. Their density-of-states mass, with all bands and valleys, is 28.4 mₑ. At the edge's own wavevector, the next band lies 0.05 eV lower. Among the states within 0.1 eV of the edge, that vertical distance falls to zero.", "HSE06 puts a band edge in another valley, so the masses may differ from these.", "With spin–orbit coupling the conduction bottom is at the zone-boundary point k = (0.5, 0, 0.5), so the electrons' masses may differ from these."], "on_the_method": {"known_error": "We have no test on bands as narrow as its electrons' and holes', whose masses depend strongly on the functional, and whose real carriers often hop as small polarons."}}, "run_times": {"this_property": ["r²SCAN single point with band energies, 2 runs (12 atoms, 32 k-points): 12 s (bands at 2 k-points) and 14 s (bands at 27 k-points) on 4 vCPUs (Intel Xeon).", "r²SCAN single point with band energies, 3 runs (12 atoms, 32 k-points): from 9 s (bands at 93 k-points) to 25 s (bands at 320 k-points) on 16 vCPUs, summing to 50 s.", "BoltzTraP2, band interpolation and Boltzmann transport (12 atoms, 13 bands, 88 irreducible k-points): 8 s on 4 vCPUs (Intel Xeon).", "Together these used 16 vCPU-minutes."]}}